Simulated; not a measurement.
{"formula": "LaY3Al8", "space_group": "P3m1", "property": "optical response and colour of a metal", "method": {"name": "r²SCAN", "program": "dft", "known_error": "In our tests on 21 metals, its reflectance near 633 nm missed the measured one by 4 percentage points in the median, but by 19 to 28 in copper, TiN and AuAl₂, and in an earlier test by 38 in VN."}, "notes": ["The spectrum is that of independent particles, without local fields or spin–orbit coupling. The free electrons' damping isn't calculated, but taken as 0.1 eV. The transitions between bands are smeared by 0.1 eV, and their lifetimes, which would smooth peaks and dips, are left out.", "A reflectance is a flat surface's at normal incidence, and the colour is that of its mirror reflection in daylight. They and ε are means over polarisations. The film is free-standing and has that mean ε, and the sunlight is AM1.5G. The sphere is far smaller than the wavelength, and a value for a range is a mean over photon energy.", "r²SCAN misplaces the f levels of La, so the transitions from or to them are unreliable.", "The lowest plasmon is taken as the first energy at which ε₁ rises through zero with an ε₂ under 2, or under 5 if that zero is sharp. The strongest peak of energy loss can lie far higher. Over 8 eV ε₁ often grazes zero, so the plasmon can be many eV wide, and another zero could have counted. Its energy hasn't been tested against measurement."], "caution": "The crystal's structure or ground state is in some doubt; see the notes after the results.", "structure": {"cell": {"a": 5.579, "c": 9.261}, "sites": [["La", "1a", 0, 0, 0], ["Y", "1a", 0, 0, 0.3631], ["Y", "1b", "1/3", "2/3", 0.4977], ["Y", "1b", "1/3", "2/3", 0.8639], ["Al", "1c", "2/3", "1/3", 0.4346], ["Al", "1c", "2/3", "1/3", 0.9298], ["Al", "3d", 0.4965, 0.5035, 0.1879], ["Al", "3d", 0.8368, 0.1632, 0.6775]], "relaxed_in": "r²SCAN", "starting_structure": "a calculated one from the Alexandria database"}, "values": {"unscreened_plasma_energy_of_free_electrons_eV": 3.51, "least_unscreened_plasma_energy_over_polarisations_eV": 3.35, "polarisation_of_plasmon_and_onset": "along c", "lowest_plasmon_eV": 13.99, "interband_onset_eV": null, "reflectance_percent": {"450 nm": 59, "550 nm": 59, "633 nm": 58, "650 nm": 57}, "permittivity_at_633_nm": {"ε1": 2.3, "ε2": 28}, "interband_ε2": {"0.5 eV": 79, "0.75 eV": 46, "1 eV": 35, "1.25 eV": 28, "1.5 eV": 25, "2 eV": 28, "3 eV": 19, "5 eV": 7.6}, "colour_CIELAB": {"L*": 81, "a*": 0, "b*": 0, "C*": 0}, "sunlight_absorbed_by_an_opaque_piece_percent": 39, "daylight_through_a_10_nm_film_percent": 17, "width_of_hyperbolic_range_eV": 0.0, "absorption_of_a_small_sphere_in_water_um2_per_um3": {"400 to 700 nm": 11, "700 to 1350 nm": 4.8}, "mean_interband_ε2_from_800_to_2500_nm": 39}, "ground_state": {"method": "r²SCAN", "program": "dft", "energy_above_hull_meV_per_atom": 28, "magnetic_order": "none"}, "notes_on_the_results": {"notes": ["The free electrons' plasma energy is 3.51 eV (3.3 across c and 3.8 along c). The plasmon is given for light polarised along c, where the crystal conducts best. That polarisation's ε₁ first rises through zero at 1.82 eV, but with an ε₂ of 22 that is too damped to count as a plasmon. The lowest zero that is sharp, or has little loss, is the plasmon at 13.99 eV.", "For light polarised along c, the ε₂ of the transitions between bands is already over 1 at 0.3 eV, the lowest energy that is looked at, so no onset is given. A clear window, in which it stays under 1 just above the plasmon, is looked for only where the plasmon lies under 5 eV.", "At 633 nm, depending on the polarisation, it reflects 59% across c and 55% along c, a contrast of 3 points by the unrounded values.", "The absorption of a small sphere of it in water has no strong, clear peak between 0.5 and 5 eV, but rises to 65 μm² per μm³ by 5 eV. The sphere's plasmon needs ε₁ near −3.5 and a small ε₂.", "From 0.95 eV to 1.81 eV, ε₁ is negative for one polarisation and positive for another. But to count as hyperbolic it has to be larger in size than ε₂ in both, and no such range is 0.05 eV wide. Within that stretch it comes nearest at 1.44 eV, where ε is 7.2 + 25i across c and −7.4 + 25i along c.", "The remaining notes are on the crystal's structure and ground state.", "Another structure of this formula, one from Alexandria in space group R3m, lies 13 meV per atom below the crystal."]}, "run_times": {"this_property": ["r²SCAN single point with independent-particle optics (12 atoms, 288 k-points, 135 bands, k·p interpolation between the k-points): 1.9 min on 4 vCPUs (Intel Xeon)."]}}